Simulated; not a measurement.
{"formula": "CaTe", "space_group": "Pm-3m", "property": "orbital make-up of the electronic states", "method": {"name": "r²SCAN+rVV10, with Löwdin's projections of the states", "program": "our DFT code", "known_error": "In our tests on 61 crystals, our DFT code and VASP agreed within 0.05 eV on a centre and 1 point on a share nine times in ten, but another choice of orbitals often changes a share by 10 to 60% of itself, and typically moves a centre by 0.1 eV, or by 0.3 for an early metal's d and 0.7 for a metal's p."}, "notes": ["Our DFT code projects the states on free atoms' orbitals, made orthogonal by Löwdin's method, and our own script averages over energy, so counts and shares are approximate.", "A shell's centre is the mean energy of the middle 80% of its filled states, over all its element's atoms, and its marks are the means around their 10% and 90% points. Its count includes its share of the bonds, so a formally empty shell has one too.", "Energies are from the valence-band top, and states are counted down to −17 eV. A shell may have gaps between its marks, so its centre is a mean and needn't be a level. Weight in a distant band can pull a mark far out, and the centre too.", "The shares of the highest filled and the lowest empty state are means over any states that are degenerate with them. Those within 0.3 eV can differ, since a flatter band nearby can outweigh that state.", "The empty d shell of Ca is projected on for the shares, and not for the counts.", "The d shell of Ca is wide enough to take in part of the neighbours' states, so its weight in the filled states can be too high.", "These states are calculated without spin–orbit coupling, which would split Te 5p, and could mix or swap the make-up of the band edges.", "The remaining notes are on the crystal's structure and ground state.", "A real form can lie above another if it is made at high pressure or temperature. DFT can also misrank two forms, as r²SCAN puts rutile above anatase, and hcp Co above bcc.", "The ground state's two gaps alone don't show whether spin–orbit coupling has inverted the bands."], "caution": "Some of these results are doubtful; see the notes after them.", "values": {"filled_shells": {"Te 5s": {"electrons_per_atom": 1.9, "centre_eV": -11.22, "lower_mark_eV": -11.8, "upper_mark_eV": -9.6}, "Te 5p": {"electrons_per_atom": 5.3, "centre_eV": -2.82, "lower_mark_eV": -4.4, "upper_mark_eV": -1.1}}, "shares_within_0.3_eV_of_the_valence_band_top_percent": {"Te 5p": 93, "Ca 3d": 6, "the rest": 1}, "shares_within_0.3_eV_of_the_conduction_band_bottom_percent": {"Ca 3d": 56, "Te 5p": 2, "the rest": 42}, "shares_of_the_highest_filled_state_percent": {"Te 5p": 99, "the rest": 1}, "shares_of_the_lowest_empty_state_percent": {"Ca 3d": 55, "the rest": 45}}, "structure": {"cell": {"a": 3.897}, "sites": [["Ca", "1a", 0, 0, 0], ["Te", "1b", 0.5, 0.5, 0.5]], "relaxed_in": "r²SCAN+rVV10", "starting_structure": "a calculated one from the Materials Project"}, "ground_state": {"method": "r²SCAN+rVV10", "program": "our DFT code", "energy_above_hull_meV_per_atom": 348, "magnetic_order": "none"}, "notes_on_the_results": {"notes": ["The rest of the states lies in shells that aren't named, such as most elements' outer s, or in no orbital, as between the atoms. At the conduction-band bottom it is so large that the named shells are a poor description. Most metals' empty p shells aren't projected on, so their neighbours' counts and shares take in part of that weight.", "The remaining notes are on the crystal's structure and ground state.", "The crystal lies 348 meV per atom above another structure of this formula, a measured one (COD 9008608) in space group Fm-3m.", "In r²SCAN+rVV10, a gap as narrow as this crystal's is often half the real one, or less."]}, "run_times": {"this_property": ["Our DFT code, r²SCAN+rVV10 single point with density of states, 2 runs (2 atoms, 8×8×8 k-mesh, 14×14×14 k-mesh for the density of states): 6 s each on 4 vCPUs (AMD EPYC).", "Of these, the runs added for the analysis of the shells (methods run: r²SCAN+rVV10) used 24 vCPU-seconds.", "Of these, the runs added for the analysis of the band edges (methods run: r²SCAN+rVV10) used 24 vCPU-seconds.", "A calculation may also rest on runs that weren't added for it."]}}